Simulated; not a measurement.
{"formula": "Al(C4O4)(OH)·3H2O", "space_group": "P-1", "property": "spin–orbit splittings at the band edges", "method": {"name": "r²SCAN with spin–orbit coupling", "program": "dft", "known_error": "In our tests on 11 semiconductors with no atom heavier than tellurium, r²SCAN's split-off energies were typically 5% under the measured ones (in Carrier and Wei, arXiv:cond-mat/0403409), while its gaps are usually too narrow, and its spin splittings have had only one test against measurement (Sakano et al., arXiv:1205.3005)."}, "notes": ["The bands, and so the gap, were made self-consistent with spin–orbit coupling, with no atom moved.", "The crystal has an inversion, which with time reversal keeps every level twofold, so no band's spins are split.", "Coordinates of k are in the reciprocal axes of the conventional cell.", "The remaining notes are on the crystal's structure and ground state.", "In a crystal of molecules, the gap in r²SCAN+rVV10 was typically 35 to 45% narrower than by G₀W₀ in our tests."], "structure": {"cell": {"a": 7.164, "b": 7.255, "c": 8.034, "alpha": 96.39, "beta": 105.43, "gamma": 112.6}, "sites": [["Al", "2i", 0.1923, 0.1885, 0.1034], ["H", "2i", 0.1599, 0.9138, 0.8555], ["H", "2i", 0.2318, 0.4571, 0.3648], ["H", "2i", 0.2793, 0.8298, 0.0849], ["H", "2i", 0.2895, 0.5689, 0.2057], ["H", "2i", 0.4017, 0.644, 0.7438], ["H", "2i", 0.4576, 0.7242, 0.9558], ["H", "2i", 0.4905, 0.1121, 0.7775], ["C", "2i", 0.0712, 0.2532, 0.7547], ["C", "2i", 0.0792, 0.3287, 0.5951], ["C", "2i", 0.1212, 0.9307, 0.3482], ["C", "2i", 0.1223, 0.8546, 0.5101], ["O", "2i", 0.1104, 0.9267, 0.9572], ["O", "2i", 0.195, 0.3216, 0.9139], ["O", "2i", 0.2122, 0.4794, 0.5637], ["O", "2i", 0.2344, 0.0972, 0.3183], ["O", "2i", 0.2369, 0.9222, 0.6689], ["O", "2i", 0.2372, 0.4364, 0.2424], ["O", "2i", 0.3799, 0.773, 0.136], ["O", "2i", 0.4851, 0.2613, 0.1435]], "relaxed_in": "r²SCAN+rVV10", "starting_structure": "a calculated one from the Materials Cloud three-dimensional crystals database, as copied in the data set Massive Atomic Diversity"}, "values": {"r²SCAN_gap_without_the_coupling_eV": 3.45, "r²SCAN_gap_with_the_coupling_eV": 3.45, "valence_top_at": "near k = (−0.29, 0.17, 0.5)", "conduction_bottom_at": "near k = (−0.46, 0.04, 0.46)", "valence_spin_splitting_meV": 0, "valence_spin_splitting_coefficient_α_eV_Å": 0, "conduction_spin_splitting_meV": 0, "conduction_spin_splitting_coefficient_α_eV_Å": 0}, "ground_state": {"method": "r²SCAN+rVV10", "program": "dft", "energy_above_hull_meV_per_atom": 132, "magnetic_order": "none"}, "notes_on_the_results": {"notes": ["Without the coupling, neither edge is a threefold level that lies clear of the other bands, so no split-off energy is given."]}, "run_times": {"this_property": ["r²SCAN single point, 2 runs (40 atoms): 6 s (36 k-points) and 19 s (120 k-points) on 16 vCPUs (AMD EPYC).", "r²SCAN single point with band energies, 3 runs (40 atoms, 36 k-points): from 12 s (bands at 144 k-points) to 16 s (bands at 76 k-points) on 16 vCPUs, summing to 43 s.", "r²SCAN+SOC single point with band energies (40 atoms, 36 k-points, with a search for the band edges over many further k-points): 26 s on 16 vCPUs (AMD EPYC).", "Together these used 25 vCPU-minutes."]}}